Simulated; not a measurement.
{"formula": "Y2SiO5", "space_group": "P2_1/c", "property": "point defect", "of": {"defect": "O vacancy", "site": ["O", "4e", 0.292, 0.0713, 0.3404]}, "method": {"name": "DD-RSH-CAM supercell at one k-point, with the atoms held where r²SCAN left them after a search in PBEsol, and corrected for its size", "program": "VASP 6.6.1, with our DFT code for the band gap and the permittivities, and pydefect 0.10.1 for the correction", "known_error": "Seven anion vacancies' levels were 0.2 eV from measured ones on average."}, "notes": ["Charges from +2 to −2 were calculated, in a supercell of 64 atoms whose images lie 9.6 Å apart. There, at one mean-value k-point, away from Γ, VASP relaxed eleven defect structures with PBEsol, and then, with r²SCAN, the best at each charge that the defect held. A relaxation stops, often at its first step in the second functional, once it is predicted to gain under 4 meV more in the first or 8 meV in the second, and that gain is counted. One that runs out of steps may have up to 50 meV left. The size correction (after Kumagai and Oba) uses a static permittivity of 12.0 to 13.8 by axis. Of three sites it is on the one that is lowest at a charge of +2, by 0.11 and 0.95 eV in PBEsol. Its other charges were started only there, and on another site its levels may differ. Of the five sites that O has, only three were calculated.", "The remaining notes are on the crystal's structure and ground state.", "The gap in r²SCAN is typically 20 to 30% too narrow, by our tests."], "caution": "Some of these results are doubtful; see the notes after them.", "structure": {"cell": {"a": 9.051, "b": 6.872, "c": 6.689, "beta": 106.13}, "sites": [["Y", "4e", 0.0268, 0.1253, 0.2325], ["Y", "4e", 0.3763, 0.1394, 0.0621], ["Si", "4e", 0.2995, 0.5884, 0.0277], ["O", "4e", 0.1153, 0.6352, 0.9922], ["O", "4e", 0.1139, 0.119, 0.94], ["O", "4e", 0.292, 0.0713, 0.3404], ["O", "4e", 0.3747, 0.0487, 0.728], ["O", "4e", 0.3961, 0.7188, 0.5216]], "relaxed_in": "r²SCAN", "starting_structure": "a calculated one from the Open Quantum Materials Database"}, "values": {"host_band_gap_eV": 8.17, "stable_charges": [2, 0, -1, -2], "transition_levels": [{"charges": "+2/0", "above_valence_band_eV": 4.86, "below_conduction_band_eV": 3.31}, {"charges": "0/-1", "above_valence_band_eV": 7.19, "below_conduction_band_eV": 0.99}, {"charges": "-1/-2", "above_valence_band_eV": 7.44, "below_conduction_band_eV": 0.74}]}, "ground_state": {"method": "r²SCAN", "program": "our DFT code", "energy_above_hull_meV_per_atom": 12, "magnetic_order": "none"}, "notes_on_the_results": {"notes": ["VASP then ran DD-RSH-CAM on five of the defect's structures and on the perfect cell, with the atoms held. Those are the states that were stable in r²SCAN or might become so, and the hybrid hasn't tested any other charge. The valence-band top is the perfect cell's highest level, moved by r²SCAN's step from its k-point to the true top, and the gap of 8.2 eV is DD-RSH-CAM's by our DFT code. DD-RSH-CAM's share of exact exchange falls from 100% at short range to 28% at long range, which is the inverse of the crystal's electronic permittivity, and is half way between at 0.3 Å.", "As the Fermi level rises through the gap, the defect's charge goes from +2 to 0, then −1, then −2. (+2/0) lies 4.86 eV above the valence-band top and 3.31 eV below the conduction-band bottom. It takes more than one electron at once (negative U), and there the charge +1 lies 0.49 eV higher. (0/−1) lies 7.19 eV above the valence-band top and 0.99 eV below the conduction-band bottom. (−1/−2) lies 7.44 eV above the valence-band top and 0.74 eV below the conduction-band bottom.", "Counting from the valence-band top, the study from r²SCAN's energies, in HSE06's gap of 6.5 eV, has (+2/0) at 3.63 eV; (0/−1) at 5.86 eV; (−1/−2) at 6.12 eV. That puts (+2/0) 2.89 eV, (0/−1) 0.66 eV and (−1/−2) 0.40 eV below HSE06's conduction-band bottom.", "At a charge of +2, its nearest Si (at first 1.65 Å away) moves about 0.7 Å outwards. At a charge of 0, its nearest Si (at first 1.65 Å away) moves about 0.2 Å inwards. At a charge of −1, with one unpaired electron and 77% of the atoms' spin on three Y, its nearest Si (at first 1.65 Å away) moves about 0.2 Å inwards. At a charge of −2, its nearest Si (at first 1.65 Å away) moves about 0.2 Å inwards.", "At a charge of +1, DD-RSH-CAM leaves a force of 0.9 eV/Å, net of any in the perfect cell, on an atom of a localised state that misses being stable by 0.49 eV, so that state might gain up to some tenths of an eV by relaxing.", "In the study in r²SCAN, the last electron at a charge of −1 and −2 is bound hardly more deeply, if at all, than one that traps itself in the perfect crystal, which gains 0.55 eV with its self-interaction avoided. So it may belong or pass to the host, and those charges may not be stable. In our tests on nine oxides of Zn, Cd or main-group metals, DD-RSH-CAM's gap was always wider than the measured one, by 0.7 eV on average. So this gap may be too wide, and levels may lie nearer one edge or both than is given.", "The remaining notes are on the crystal's structure and ground state.", "The crystal lies 12 meV per atom above another structure of this formula, a measured one (COD 1542007) in space group C2/c."]}, "run_times": {"this_property": ["Our DFT code, r²SCAN DFPT permittivity and Born charges with their ground state (32 atoms, 24 k-points, further k-points of its own for the field's response): 18 s on 16 vCPUs (AMD EPYC).", "Our DFT code, RPA@r²SCAN dielectric matrix at one q-point with its ground state (32 atoms, 2 k-points, 1,667 empty bands, 150 eV screening cutoff): 61 s on 16 vCPUs (AMD EPYC).", "Our DFT code, DD-RSH-CAM single point (32 atoms, 18 k-points): 80 s on 16 vCPUs (AMD EPYC).", "Our DFT code, DD-RSH-CAM's screened stand-in single point with band energies (32 atoms, 18 k-points, bands at 2 k-points): 2.0 min on 16 vCPUs (AMD EPYC).", "Our DFT code, r²SCAN single point (32 atoms, 24 k-points): 12 s on 4 vCPUs (AMD EPYC).", "Our DFT code, HSE06 single point with band energies (32 atoms, 18 k-points, bands at 2 k-points): 91 s on 16 vCPUs (AMD EPYC).", "Our DFT code, r²SCAN single point with band energies (32 atoms, 54 k-points, bands at 4 k-points): 13 s on 16 vCPUs (AMD EPYC).", "Our DFT code, r²SCAN DFPT Γ-point phonons, permittivity and Born charges with their ground state (32 atoms, 24 k-points, further k-points of its own for the field's response): 72 s on 16 vCPUs (AMD EPYC).", "pydefect, finite-size charge corrections, 18 runs: 2 to 3 s each on 4 vCPUs (AMD EPYC), summing to 46 s.", "Its runs, timed or not, include those on the perfect crystal, and the semilocal search for the defect's structures."]}}